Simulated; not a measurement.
{"formula": "Li2GeO3", "space_group": "Cmc2_1", "property": "Bader charges", "method": {"name": "r²SCAN, with Bader's analysis of the density", "program": "our DFT code", "known_error": "In our tests on over 100 crystals, our DFT code's and VASP's mean charges of an element differed by 0.01 e in the median, and by about 0.3 e at most, in perchlorates, where our DFT code's match a calculation with all the electrons."}, "notes": ["Sites are numbered by element in the order of the structure's list, and are given only where an element's atoms differ by 0.05 e or more.", "A Bader charge is not an oxidation state: in a salt it's usually smaller, and in an alloy it also counts how the atoms share the space.", "Our own script averages the atoms' charges, and gives any maximum of the density on a bond between two like atoms of a non-metal or metalloid to those atoms.", "The remaining notes are on the crystal's structure and ground state.", "The gap in r²SCAN is typically 20 to 30% too narrow, by our tests."], "caution": "The crystal's structure or ground state is in some doubt; see the notes after the results.", "values": {"mean_charges_e": {"Li": 0.9, "Ge": 2.42, "O": -1.41}, "charges_of_unlike_sites_e": {"O1": -1.37, "O2": -1.42}, "mean_basin_volumes_Å3": {"Li": 3.0, "Ge": 7.9, "O": 16.4}}, "structure": {"cell": {"a": 9.583, "b": 5.449, "c": 4.852}, "sites": [["Li", "8b", 0.1755, 0.158, 0], ["Ge", "4a", 0, 0.3209, 0.4912], ["O", "4a", 0, 0.3655, 0.8621], ["O", "8b", 0.1532, 0.1813, 0.3974]], "relaxed_in": "r²SCAN", "starting_structure": "a measured one from the Crystallography Open Database"}, "ground_state": {"method": "r²SCAN", "program": "our DFT code", "energy_above_hull_meV_per_atom": 5, "magnetic_order": "none"}, "notes_on_the_results": {"notes": ["The remaining notes are on the crystal's structure and ground state.", "The crystal lies 5 meV per atom above another structure of this formula, one built by analogy with a form of Li₂SnO₃, in space group C2/c."]}, "run_times": {"this_property": ["Our DFT code, r²SCAN single point with Bader charges (12 atoms, 300 k-points): 12 s on 4 vCPUs (AMD EPYC)."]}}